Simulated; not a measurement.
{"formula": "Y8Ge3CTe4", "space_group": "R-3m", "property": "Bader charges", "method": {"name": "r²SCAN+rVV10, with Bader's analysis of the density", "program": "our DFT code", "known_error": "In our tests on over 100 crystals, our DFT code's and VASP's mean charges of an element differed by 0.01 e in the median, and by about 0.3 e at most, in perchlorates, where our DFT code's match a calculation with all the electrons."}, "notes": ["Sites are numbered by element in the order of the structure's list, and are given only where an element's atoms differ by 0.05 e or more.", "A Bader charge is not an oxidation state: in a salt it's usually smaller, and in an alloy it also counts how the atoms share the space.", "Our own script averages the atoms' charges, and gives any maximum of the density on a bond between two like atoms of a non-metal or metalloid to those atoms.", "Electrons between the atoms, as in an electride, count as an atom's unless the density has a maximum there.", "The values leave out spin–orbit coupling."], "caution": "The crystal's structure or ground state is in some doubt; see the notes after the results.", "structure": {"cell": {"a": 8.273, "c": 21.134}, "sites": [["Y", "6c", 0, 0, 0.2407], ["Y", "18h", 0.1559, 0.8441, 0.5687], ["Ge", "9d", 0.5, 0, 0.5], ["C", "3b", 0, 0, 0.5], ["Te", "3a", 0, 0, 0], ["Te", "9e", 0.5, 0, 0]], "relaxed_in": "r²SCAN+rVV10", "starting_structure": "a calculated one from the Alexandria database"}, "values": {"mean_charges_e": {"Y": 1.75, "Ge": -2.06, "C": -2.32, "Te": -1.37}, "charges_of_unlike_sites_e": {"Y1": 1.7, "Y2": 1.76}, "mean_basin_volumes_Å3": {"Y": 16.2, "Ge": 34.5, "C": 25.1, "Te": 39.8}}, "ground_state": {"method": "r²SCAN+rVV10", "program": "our DFT code", "energy_above_hull_meV_per_atom": 42, "magnetic_order": "none"}, "notes_on_the_results": {"notes": ["The remaining notes are on the crystal's structure and ground state.", "The ground state's bands, in r²SCAN+rVV10, touch or overlap only slightly, and that functional can close a real gap."]}, "run_times": {"this_property": ["Our DFT code, r²SCAN+rVV10 single point with Bader charges (16 atoms, 8×8×8 k-mesh): 18 s on 16 vCPUs (AMD EPYC)."]}}